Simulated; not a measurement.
{"formula": "Nb6RuAl", "space_group": "Pm-3", "property": "Mössbauer parameters", "of": {"nucleus": "99Ru"}, "method": {"name": "r²SCAN", "program": "dft", "known_error": "In our tests its isomer shifts missed 11 measured ones by 0.06 mm/s on average, of a range of 1.9."}, "notes": ["The parameters are for atoms at rest. Velocities are for the γ ray of 89.4 keV.", "The isomer shift is against Ru metal, from the density at the nucleus by a straight line that is fitted to the measured shifts of 11 sites. Four of those are complex ions, which we calculated in salts of our own choice."], "structure": {"cell": {"a": 5.157}, "sites": [["Nb", "6f", 0.2456, 0, 0.5], ["Ru", "1a", 0, 0, 0], ["Al", "1b", 0.5, 0.5, 0.5]], "relaxed_in": "r²SCAN", "starting_structure": "a calculated one from the Alexandria database"}, "values": {"sites": {"Ru": {"isomer_shift_mm_per_s": 0.17, "quadrupole_coupling_mm_per_s": 0}}}, "ground_state": {"method": "r²SCAN", "program": "dft", "energy_above_hull_meV_per_atom": 0, "magnetic_order": "none"}, "notes_on_the_results": {"notes": ["By Löwdin's projections, Ru's d orbitals hold 7.21 electrons. These counts move charge from anions to cations, so they compare only between sites with like neighbours, and to about 0.03 electron."]}, "run_times": {"this_property": ["r²SCAN single point with electric field gradients (8 atoms, 2,662 k-points): 9 s on 16 vCPUs (AMD EPYC).", "r²SCAN single point with electric field gradients (8 atoms, 1,372 k-points): 13 s on 4 vCPUs (AMD EPYC).", "r²SCAN single point (8 atoms, 686 k-points): 9 s on 4 vCPUs (AMD EPYC).", "Together these used 3.9 vCPU-minutes."]}}